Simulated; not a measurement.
{"formula": "ScPd2In", "space_group": "Fm-3m", "property": "surface energy and work function", "of": {"face": "(1 1 1)", "termination": "half a plane of In, with Pd at 0.94 Å beneath it as cut"}, "method": {"name": "r²SCAN on a slab", "program": "dft", "known_error": "In our r²SCAN tests, work functions were 0.2 eV too low on average and up to 0.7 (37 faces of 16 crystals), and five elements' mean surface energies within 21% of measurement; compounds' are untested."}, "notes": ["The surface stress is rough: in our test on one face of a metal, it went from 0.8 to 1.9 N/m with the mesh and the thickness.", "The cut leaves half of one plane on each side, and a face that ends in a whole plane can have very different values.", "The cut breaks 21.7 Pd–In (2.83 Å), 16.2 Pd–Pd (3.27 Å), 16.2 Sc–In (3.27 Å) and 10.8 Sc–Pd (2.83 Å) bonds per nm², for the two new faces together.", "The slab is bare and stoichiometric. A learned potential (PET-OMat) chose its cut and starting positions, from which r²SCAN relaxed it. A reconstruction may have been missed, and no other thickness was tried."], "structure": {"cell": {"a": 6.531}, "sites": [["Sc", "4a", 0, 0, 0], ["Pd", "8c", 0.25, 0.25, 0.25], ["In", "4b", 0.5, 0.5, 0.5]], "relaxed_in": "r²SCAN", "starting_structure": "a calculated one from the Materials Project", "slab": {"atoms": 32, "thickness_A": 15.1, "surface_cell": {"a": 4.62, "b": 8.0, "gamma": 90.0}}}, "values": {"surface_energy_J_per_m2": 1.57, "work_function_eV": 4.43, "tensile_surface_stress_averaged_over_directions_N_per_m": 1.0, "outer_atoms_move_out_from_slab_middle_A": {"In": -0.11}}, "ground_state": {"method": "r²SCAN", "program": "dft", "energy_above_hull_meV_per_atom": 0, "magnetic_order": "none"}, "notes_on_the_results": {"notes": ["Another cut of this face gives 1.46 J/m², as the mean of its two sides.", "Another cut of this face gives 1.48 J/m², as the mean of its two sides."]}, "run_times": {"this_property": ["The learned potential PET-OMat, first guess at the structure, which DFT may not use (4 atoms): 10 s on 4 vCPUs (AMD EPYC).", "The learned potential PET-OMat, screening and relaxations of candidate slabs, 3 runs (at most 112 atoms): from 20 s (1 face) to 63 s (8 faces) on 16 vCPUs (AMD EPYC), summing to 1.9 min.", "r²SCAN relaxation in a fixed cell, 6 runs (cell with vacuum): from 18 s (16 atoms, 64 k-points, 5 steps) to 1.7 min (32 atoms, 40 k-points, 5 steps) on 16 vCPUs (AMD EPYC), summing to 4.8 min.", "r²SCAN single point, 6 runs: from 19 s (20 atoms, 144 k-points, cell with vacuum) to 73 s (32 atoms, 84 k-points, cell with vacuum) on 16 vCPUs (AMD EPYC), summing to 4.7 min.", "r²SCAN single point, 5 runs: from 27 s (4 atoms, 2,592 k-points) to 66 s (4 atoms, 3,132 k-points) on 4 vCPUs (AMD EPYC), summing to 3.5 min.", "Together these used 3.3 vCPU-hours.", "These runs were for 6 cuts of its faces together."]}}